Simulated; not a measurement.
{"formula": "CrTa2O5N", "space_group": "P2_1", "property": "band gap", "method": {"name": "HSE06, without phonons or spin–orbit coupling, but for the values that name the coupling", "program": "dft", "known_error": "In our tests on 44 magnetic insulators of 3d metals, HSE06 missed the measured gap, mostly an edge of absorption, by 0.7 eV on average, and was usually too wide."}, "notes": ["HSE06's band edges were sought on its k-mesh, at points where the ground state's bands lie at or near their edges, and where its own levels pointed to a narrower gap. So a place that symmetry doesn't fix is usually taken from those bands, and is only rough.", "Excitations within a partly filled d shell can absorb light far below this gap.", "That is with the moments along c, and is only an estimate, since a magnet's band edges may be other states in the two methods.", "Coordinates of k are in the reciprocal axes of the conventional cell.", "The remaining notes are on the crystal's structure and ground state.", "r²SCAN+U can choose the wrong magnetic order, or give one to a crystal that really has none."], "structure": {"cell": {"a": 4.703, "b": 4.696, "c": 9.168, "beta": 90.42}, "sites": [["Cr", "2a", 0.2473, 0, 0.2527], ["Ta", "2a", 0.2314, 0.0051, 0.9335], ["Ta", "2a", 0.2538, 0.9905, 0.5895], ["O", "2a", 0.0518, 0.1955, 0.4204], ["O", "2a", 0.0604, 0.1969, 0.7462], ["O", "2a", 0.4467, 0.8004, 0.422], ["O", "2a", 0.4472, 0.8071, 0.0867], ["O", "2a", 0.4533, 0.8026, 0.7431], ["N", "2a", 0.0523, 0.2012, 0.0888]], "relaxed_in": "r²SCAN+U (U = 1 eV on Cr)", "starting_structure": "a calculated one from the Alexandria database"}, "values": {"band_gap_eV": 2.88, "gap_type": "indirect", "valence_top_at": "near k = (0.15, 0, −0.34)", "conduction_bottom_at": "zone-boundary point k = (0.5, 0.5, 0)", "least_direct_gap_eV": 2.96, "least_direct_gap_at": "Γ", "band_gap_with_spin_orbit_eV": 2.87, "sizes_of_the_largest_moments_within_atomic_spheres_μB": {"Cr": 2.46}}, "ground_state": {"method": "r²SCAN+U", "program": "dft", "energy_above_hull_meV_per_atom": 47, "band_gap_eV": 1.94, "band_gap_with_spin_orbit_eV": 1.93, "magnetic_order": "antiferromagnetic"}, "notes_on_the_results": {"notes": ["The gap with spin–orbit coupling is HSE06's, less the 0.01 eV that the coupling takes from the gap in r²SCAN+U on this structure.", "The remaining notes are on the crystal's structure and ground state.", "Another structure of this formula, one from the Materials Project in space group Pmn2_1, lies 6 meV per atom below the crystal."]}, "run_times": {"this_property": ["HSE06 single point with band energies (18 atoms, 50 k-points, bands at 9 k-points, spin-polarised): 93 s on 16 vCPUs (Intel Xeon)."]}}